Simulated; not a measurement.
{"formula": "Gd3YO6", "space_group": "Cmc2_1", "property": "phonon spectrum", "method": {"name": "harmonic phonons by finite displacements in r²SCAN", "program": "Our DFT code for the forces and phonopy 4.13 for the interpolation, with our own scripts for the force constants and sums", "known_error": "In our tests of r²SCAN, 11 of 136 crystals with a measured structure had an imaginary mode, and in 7 crystals whose lowest mode was at 20i to 73i cm⁻¹, VASP's lay within 9 cm⁻¹ of it."}, "notes": ["The force constants are from frozen waves at 6 distinct wavevectors, on a superlattice that is at least 11 Å across.", "Its magnetic state has less symmetry than its space group, as has any distortion that comes with it, which can split modes, and where it makes two kinds of one named point, the softer is listed.", "The LO–TO splitting is from Born charges and ε∞ found by perturbation theory in our DFT code with PBEsol, on the crystal as relaxed in PBEsol, so the longitudinal modes and the highest frequency are less sure than the rest.", "The optical frequencies at Γ are without the shift of the longitudinal modes.", "The zone's boundary is listed only where a wave doubles the cell.", "The dispersion's lines are in the reciprocal axes of the conventional cell, and run from Γ up to the wave that doubles the primitive cell. A point with * is interpolated, which is least sure for the lowest branches, and can make a real mode imaginary. At ζ = 0 the longitudinal modes have their shift for that direction. A mode with * that lies below the lowest calculated one may be the interpolation's own error. The moments make some equivalent directions unlike. Each line is only one of those, and its indices don't say which.", "A negative frequency is an imaginary one.", "Wavevectors q are in the reciprocal axes of the conventional cell. After ≡ comes the shortest equivalent one.", "The remaining notes are on the crystal's structure and ground state.", "The gap in r²SCAN is typically 20 to 30% too narrow, by our tests.", "r²SCAN can choose the wrong magnetic order, or give one to a crystal that really has none."], "caution": "Some of these results are doubtful; see the notes after them.", "values": {"has_imaginary_modes": true, "most_imaginary_frequency_cm-1": -37, "most_imaginary_at": "Γ", "highest_frequency_cm-1": 635, "optical_frequencies_at_gamma_cm-1": [-37, 80, 90, 94, 94, 110, 117, 118, 120, 120, 138, 147, 157, 164, 164, 171, 180, 180, 199, 224, 228, 237, 244, 247, 250, 257, 261, 270, 279, 301, 302, 305, 320, 334, 338, 344, 360, 371, 372, 373, 386, 387, 395, 412, 415, 429, 439, 468, 474, 481, 508, 519, 541, 547, 567, 577, 605], "highest_longitudinal_frequency_at_gamma_cm-1": 624, "frequencies_at_zone_boundary_cm-1": {"q = (0, 0, 1/2)": [30, 30, 70, 70, 72, 72, 101, 101, 104, 104, 110, 110, 137, 137, 148, 148, 173, 173, 186, 186, 200, 200, 217, 217, 228, 228, 251, 251, 260, 260, 295, 295, 317, 317, 327, 327, 356, 356, 367, 367, 381, 381, 394, 394, 401, 401, 428, 428, 436, 436, 446, 446, 509, 509, 536, 536, 572, 572, 607, 607], "q = (1, 0, 0) ≡ (0, 1, 0)": [43, 49, 67, 75, 77, 93, 94, 106, 106, 111, 112, 128, 141, 141, 147, 156, 168, 171, 173, 173, 177, 184, 195, 196, 204, 232, 237, 247, 249, 274, 290, 295, 302, 305, 322, 330, 342, 347, 357, 367, 372, 374, 374, 387, 397, 407, 407, 434, 448, 452, 459, 491, 495, 523, 547, 548, 551, 560, 584, 635], "q = (1, 0, 1/2)": [51, 51, 95, 95, 101, 101, 106, 106, 108, 108, 126, 126, 136, 136, 148, 148, 164, 164, 176, 176, 189, 189, 200, 200, 217, 217, 247, 247, 281, 281, 305, 305, 317, 317, 332, 332, 358, 358, 374, 374, 378, 378, 389, 389, 400, 400, 410, 410, 441, 441, 447, 447, 508, 508, 543, 543, 560, 560, 605, 605], "q = (1/2, 1/2, 0)": [53, 54, 63, 64, 79, 89, 98, 100, 112, 119, 121, 123, 126, 127, 136, 154, 156, 161, 171, 186, 186, 197, 212, 231, 236, 240, 250, 257, 261, 272, 284, 294, 298, 305, 315, 321, 333, 344, 352, 352, 361, 364, 394, 395, 397, 407, 424, 430, 431, 459, 469, 480, 489, 534, 535, 542, 558, 566, 598, 613], "q = (1/2, 1/2, 1/2)": [57, 57, 83, 83, 92, 92, 101, 102, 110, 110, 117, 117, 134, 134, 156, 156, 165, 165, 175, 175, 195, 195, 214, 214, 240, 241, 262, 262, 274, 274, 289, 289, 309, 309, 324, 324, 352, 352, 363, 363, 383, 383, 395, 395, 401, 401, 413, 413, 445, 445, 452, 452, 503, 503, 544, 544, 564, 565, 602, 602]}, "dispersion_cm-1": {"(ζ, 0, 0)": {"ζ = 0": [-37, 0, 0, 0, 82, 90, 94, 94, 110, 117, 118, 120, 120, 138, 147, 157, 164, 168, 171, 179, 183, 199, 224, 228, 238, 244, 247, 257, 261, 270, 279, 301, 302, 305, 320, 331, 338, 344, 350, 371, 371, 372, 386, 387, 395, 401, 412, 415, 439, 468, 474, 481, 495, 508, 519, 541, 567, 577, 583, 605], "ζ = 1/2*": [37, 41, 71, 74, 83, 85, 92, 96, 104, 117, 123, 128, 130, 131, 148, 152, 162, 165, 166, 179, 184, 199, 211, 224, 225, 242, 250, 256, 267, 274, 287, 298, 306, 310, 311, 318, 330, 350, 352, 353, 362, 373, 382, 389, 399, 410, 421, 425, 439, 465, 466, 487, 490, 512, 536, 545, 562, 565, 596, 613], "ζ = 1": [43, 49, 67, 75, 77, 93, 94, 106, 106, 111, 112, 128, 141, 141, 147, 156, 168, 171, 173, 173, 177, 184, 195, 196, 204, 232, 237, 247, 249, 274, 290, 295, 302, 305, 322, 330, 342, 347, 357, 367, 372, 374, 374, 387, 397, 407, 407, 434, 448, 452, 459, 491, 495, 523, 547, 548, 551, 560, 584, 635]}, "(0, ζ, 0)": {"ζ = 0": [-37, 0, 0, 0, 80, 90, 94, 97, 110, 117, 118, 120, 120, 138, 147, 157, 164, 164, 171, 180, 184, 199, 224, 228, 237, 247, 249, 250, 257, 261, 279, 297, 301, 305, 320, 334, 338, 344, 350, 360, 371, 373, 381, 386, 395, 412, 414, 419, 429, 468, 474, 475, 505, 519, 541, 547, 552, 567, 577, 624], "ζ = 1/4*": [-38, 20, 25, 43, 82, 89, 96, 99, 108, 115, 117, 122, 122, 137, 149, 154, 162, 166, 171, 180, 185, 197, 216, 227, 235, 246, 249, 250, 254, 258, 284, 293, 301, 303, 324, 333, 338, 346, 349, 361, 370, 370, 382, 387, 399, 409, 413, 424, 430, 465, 468, 478, 502, 525, 543, 548, 549, 568, 577, 625], "ζ = 1/2*": [-32, 39, 44, 78, 81, 94, 99, 101, 102, 110, 115, 123, 127, 132, 151, 154, 160, 167, 168, 179, 189, 194, 202, 220, 221, 244, 244, 248, 251, 264, 287, 291, 302, 302, 327, 332, 335, 346, 358, 362, 366, 368, 383, 388, 405, 405, 409, 432, 434, 460, 460, 482, 498, 533, 542, 545, 550, 568, 579, 630], "ζ = 1": [43, 49, 67, 75, 77, 93, 94, 106, 106, 111, 112, 128, 141, 141, 147, 156, 168, 171, 173, 173, 177, 184, 195, 196, 204, 232, 237, 247, 249, 274, 290, 295, 302, 305, 322, 330, 342, 347, 357, 367, 372, 374, 374, 387, 397, 407, 407, 434, 448, 452, 459, 491, 495, 523, 547, 548, 551, 560, 584, 635]}, "(0, 0, ζ)": {"ζ = 0": [-37, 0, 0, 0, 80, 94, 94, 94, 111, 117, 118, 120, 120, 138, 147, 157, 164, 164, 177, 179, 180, 199, 224, 230, 237, 244, 250, 257, 261, 263, 270, 279, 302, 305, 320, 334, 338, 344, 348, 360, 372, 373, 382, 387, 395, 411, 415, 429, 439, 468, 472, 481, 506, 508, 541, 541, 547, 577, 605, 607], "ζ = 1/4*": [-33, 34, 39, 72, 85, 87, 95, 97, 106, 108, 116, 119, 123, 128, 130, 164, 171, 175, 176, 182, 191, 201, 225, 226, 234, 235, 251, 255, 263, 263, 280, 298, 300, 307, 321, 332, 338, 355, 362, 363, 371, 377, 383, 390, 395, 411, 418, 431, 433, 457, 458, 467, 508, 512, 538, 541, 550, 582, 604, 607], "ζ = 1/2": [30, 30, 70, 70, 72, 72, 101, 101, 104, 104, 110, 110, 137, 137, 148, 148, 173, 173, 186, 186, 200, 200, 217, 217, 228, 228, 251, 251, 260, 260, 295, 295, 317, 317, 327, 327, 356, 356, 367, 367, 381, 381, 394, 394, 401, 401, 428, 428, 436, 436, 446, 446, 509, 509, 536, 536, 572, 572, 607, 607]}}, "density_of_states": {"bin_width_cm-1": 40, "percent_of_modes": [1, 5, 12, 9, 10, 6, 7, 7, 8, 9, 7, 5, 3, 5, 3, 2], "percent_imaginary": 0.2}, "mean_frequency_cm-1": null, "zero_point_energy_meV_per_atom": null, "vibrational_entropy_J_per_K_mol_atoms": null, "isochoric_heat_capacity_J_per_K_mol_atoms": null}, "structure": {"cell": {"a": 9.054, "b": 11.255, "c": 5.751}, "sites": [["Gd", "4a", 0, 0.1023, 0], ["Gd", "8b", 0.2008, 0.3876, 0.0547], ["Y", "4a", 0, 0.3372, 0.567], ["O", "4a", 0, 0.2774, 0.2086], ["O", "4a", 0, 0.484, 0.8416], ["O", "8b", 0.1609, 0.2411, 0.7661], ["O", "8b", 0.162, 0.0173, 0.273]], "relaxed_in": "r²SCAN", "starting_structure": "a calculated one from the Alexandria database"}, "ground_state": {"method": "r²SCAN", "program": "our DFT code", "energy_above_hull_meV_per_atom": 82, "magnetic_order": "antiferromagnetic", "kind_of_order_is_decided_in_this_method": false}, "notes_on_the_results": {"notes": ["There are imaginary modes at 1 of the 6 wavevectors that were calculated. The lowest calculated mode is 37i cm⁻¹ at Γ. It has 43% of its kinetic energy on Gd, 40% on Y and 17% on O. Y moves furthest. So the crystal would distort at 0 K, unless zero-point motion prevents it. Heat can make such a structure stable, which harmonic phonons can't show.", "The sums over the modes don't count as values, since they need every mode to be real. With every imaginary mode, which is 0.2% of all, taken as a real one of the same size, the sums over the zone give a mean frequency of 289 cm⁻¹, a zero-point energy of 53.7 meV per atom, and at 298 K an entropy of 23.7 and a heat capacity of 20.7 J/(K·mol of atoms).", "The forces are those of its calculated antiferromagnetic order at 0 K.", "The remaining notes are on the crystal's structure and ground state.", "Another structure of this formula, one from the Materials Project in space group R-3, lies 67 meV per atom below the crystal.", "The magnetic order is undecided, since the lowest states are too close to rank with confidence."]}, "run_times": {"this_property": ["Our DFT code, r²SCAN single point, 274 runs (spin-polarised): from 22 s (20 atoms, 48 k-points) to 1.9 min (40 atoms, 24 k-points) on 16 vCPUs, summing to 3.7 h.", "Our DFT code, PBEsol single point (20 atoms, 36 k-points, spin-polarised): 36 s on 4 vCPUs (AMD EPYC).", "Our DFT code, PBEsol single point (20 atoms, 160 k-points, spin-polarised): 44 s on 16 vCPUs (AMD EPYC).", "Our DFT code, PBEsol relaxation (20 atoms, 36 k-points, spin-polarised, 7 steps): 24 s on 16 vCPUs (AMD EPYC).", "Our DFT code, PBEsol single point with band energies, 2 runs (20 atoms, 160 k-points, spin-polarised): 55 s (bands at 49 k-points) and 78 s (bands at 134 k-points) on 16 vCPUs (AMD EPYC).", "Our DFT code, PBEsol DFPT permittivity and Born charges with their ground state (20 atoms, 36 k-points, further k-points of its own for the field's response, spin-polarised): 95 s on 16 vCPUs (AMD EPYC).", "phonopy, phonon spectrum and thermal properties from given force constants (20 atoms): 13 s on 4 vCPUs (Intel Xeon).", "phonopy, phonon density of states from given force constants (20 atoms): 4 s on 4 vCPUs (Intel Xeon).", "phonopy, phonon dispersion from given force constants (20 atoms): 2 s on 4 vCPUs (Intel Xeon).", "Together these used 61 vCPU-hours."]}}